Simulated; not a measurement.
{"formula": "Ag3SbO4", "space_group": "P4_122", "property": "second-order optical susceptibility", "method": {"name": "the symmetry of the structure as r²SCAN relaxed it, within 0.03 Å", "program": "dft", "known_error": "It is exact for that structure, but the relaxation can lose a weak distortion, and can't find one that the starting structure's symmetry forbids."}, "notes": ["It is zero at low frequency, since the point group allows only d₁₄ = −d₂₅, which Kleinman's symmetry forbids there. At higher frequencies d₁₄ needn't be zero.", "The values leave out spin–orbit coupling.", "The remaining notes are on the crystal's structure and ground state.", "r²SCAN puts Cu's and Ag's filled d levels too high, so such a compound's gap is typically 0.8 to 1.5 eV too narrow, and can close."], "caution": "Some of these results are doubtful; see the notes after them.", "structure": {"cell": {"a": 7.15, "c": 8.735}, "sites": [["Ag", "4a", 0, 0.1804, 0], ["Ag", "4a", 0, 0.7374, 0], ["Ag", "4b", 0.5, 0.7992, 0], ["Sb", "4b", 0.5, 0.2791, 0], ["O", "8d", 0.0866, 0.3047, 0.7337], ["O", "8d", 0.3042, 0.4842, 0.9799]], "relaxed_in": "r²SCAN", "starting_structure": "a calculated one from the Materials Project"}, "values": {"powder_d_pm_per_V": 0.0, "largest_d_with_pump_and_harmonic_polarised_alike_pm_per_V": 0.0}, "ground_state": {"method": "r²SCAN", "program": "dft", "energy_above_hull_meV_per_atom": 6, "magnetic_order": "none"}, "notes_on_the_results": {"notes": ["A vibration at Γ is imaginary, at 23i cm⁻¹, so in r²SCAN the crystal would distort, unless zero-point motion or heat holds it. The values are for the structure as it stands."]}}